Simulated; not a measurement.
{"formula": "ZnSe", "space_group": "R3m", "property": "spin–orbit splittings at the band edges", "method": {"name": "r²SCAN with spin–orbit coupling", "program": "dft", "known_error": "In our tests on 11 semiconductors with no atom heavier than tellurium, r²SCAN's split-off energies were typically 5% under the measured ones (in Carrier and Wei, arXiv:cond-mat/0403409), while its gaps are usually too narrow, and its spin splittings have had only one test against measurement (Sakano et al., arXiv:1205.3005)."}, "notes": ["The bands, and so the gap, were made self-consistent with spin–orbit coupling, with no atom moved.", "The remaining notes are on the crystal's structure and ground state.", "The gap in r²SCAN is typically 20 to 30% too narrow, by our tests."], "caution": "Some of these results are doubtful; see the notes after them.", "values": {"r²SCAN_gap_without_the_coupling_eV": 1.91, "r²SCAN_gap_with_the_coupling_eV": 1.79, "valence_top_at": "Γ", "conduction_bottom_at": "Γ", "valence_spin_splitting_meV": 0, "valence_spin_splitting_coefficient_α_eV_Å": "under 0.05", "conduction_spin_splitting_meV": 0, "conduction_spin_splitting_coefficient_α_eV_Å": "under 0.05"}, "measured": ["Measured on ZnSe (F-43m): band gap 2.58 eV (298 K, direct).", "Measured on ZnSe (sphalerite, F-43m): band gap 2.58 eV (at Γ).", "Measured on ZnSe (F-43m): band gap 2.8 eV (bulk)."], "structure": {"cell": {"a": 4.001, "c": 49.239}, "sites": [["Zn", "3a", 0, 0, 0], ["Zn", "3a", 0, 0, 0.1334], ["Zn", "3a", 0, 0, 0.2668], ["Zn", "3a", 0, 0, 0.4001], ["Zn", "3a", 0, 0, 0.5335], ["Se", "3a", 0, 0, 0.0499], ["Se", "3a", 0, 0, 0.1833], ["Se", "3a", 0, 0, 0.3166], ["Se", "3a", 0, 0, 0.45], ["Se", "3a", 0, 0, 0.5834]], "relaxed_in": "r²SCAN", "starting_structure": "a calculated one from the Alexandria database"}, "ground_state": {"method": "r²SCAN", "program": "dft", "energy_above_hull_meV_per_atom": 0, "magnetic_order": "none"}, "notes_on_the_results": {"notes": ["Without the coupling, the valence edge at Γ has three levels within 75 meV. With it, the second pair of levels there lies 47 meV lower than the first, and the third 342 meV lower. The closest fit to one threefold level has a split-off energy of 312 meV. That doesn't count as a value, since without the coupling another level lies only 262 meV beyond them, and may be among those pairs.", "Without the coupling, the conduction edge isn't a threefold level that lies clear of the other bands, so it gets no split-off energy.", "Spins at the valence edge: the band's two branches lie within 1 meV of each other. Near Γ they have no splitting that is linear in k, or one with a coefficient under 0.05 eV Å.", "Spins at the conduction edge: the band's two branches lie within 1 meV of each other. Near Γ they have no splitting that is linear in k, or one with a coefficient under 0.05 eV Å. The fit gives about 0.028, which is too small to be resolved here."]}, "run_times": {"this_property": ["r²SCAN+SOC single point with band energies (10 atoms, 49 k-points, with a search for the band edges over many further k-points): 29 s on 16 vCPUs (AMD EPYC)."]}}